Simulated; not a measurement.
{"formula": "Cs11K3", "space_group": "Immm", "property": "Bader charges", "method": {"name": "r²SCAN, with Bader's analysis of the density", "program": "our DFT code", "known_error": "In our tests on over 100 crystals, our DFT code's and VASP's mean charges of an element differed by 0.01 e in the median, and by about 0.3 e at most, in perchlorates, where our DFT code's match a calculation with all the electrons."}, "notes": ["Sites are numbered by element in the order of the structure's list, and are given only where an element's atoms differ by 0.05 e or more.", "A Bader charge is not an oxidation state: in a salt it's usually smaller, and in an alloy it also counts how the atoms share the space.", "Our own script averages the atoms' charges, and gives any maximum of the density on a bond between two like atoms of a non-metal or metalloid to those atoms.", "Electrons between the atoms, as in an electride, count as an atom's unless the density has a maximum there."], "caution": "The crystal's structure or ground state is in some doubt; see the notes after the results.", "values": {"mean_charges_e": {"Cs": 0.19, "K": -0.7}, "charges_of_unlike_sites_e": {"Cs1": 0.43, "Cs2": 0.33, "Cs3": -0.02, "Cs4": 0.27, "K1": -0.43, "K2": -0.84}, "mean_basin_volumes_Å3": {"Cs": 102.6, "K": 150.3}}, "structure": {"cell": {"a": 8.657, "b": 15.646, "c": 23.524}, "sites": [["Cs", "2a", 0, 0, 0], ["Cs", "4j", 0.5, 0, 0.1677], ["Cs", "8l", 0, 0.1556, 0.2902], ["Cs", "8l", 0, 0.333, 0.1013], ["K", "2c", 0.5, 0.5, 0], ["K", "4h", 0, 0.2992, 0.5]], "relaxed_in": "r²SCAN", "starting_structure": "a calculated one from the Alexandria database"}, "ground_state": {"method": "r²SCAN", "program": "our DFT code", "energy_above_hull_meV_per_atom": 28, "magnetic_order": "none", "kind_of_order_is_decided_in_this_method": false}, "notes_on_the_results": {"notes": ["The remaining notes are on the crystal's structure and ground state.", "A rougher run with a net moment of 2 μB held in the primitive cell lay 12.0 meV per atom lower, so a state with moments probably lies lower."]}, "run_times": {"this_property": ["Our DFT code, r²SCAN single point with Bader charges (14 atoms, 72 k-points): 42 s on 16 vCPUs (Intel Xeon)."]}}